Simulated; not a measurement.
{"formula": "UB2", "space_group": "P6/mmm", "property": "relaxed structure and ground state", "method": {"name": "SCAN", "program": "VASP 6.6.1", "in_general": "The crystal is relaxed with density functional theory in VASP, a plane-wave PAW code, using SCAN, a meta-GGA functional, with spin. DFT starts from a learned potential's guess (PET-MAD or PET-OMat) where that lies near the starting structure, and from the starting structure too where the guess goes far. A few collinear magnetic orders are tried wherever a moment survives, and the relaxation keeps the starting symmetry unless such an order lowers it. All this is at 0 K, for perfectly ordered crystals, without zero-point energy, spin–orbit coupling, a Hubbard U or long-range dispersion forces. VASP gives the energies, forces and stresses, and our own optimiser moves the atoms and the cell, with the stress corrected for the finite cutoff.", "caveats": ["Spin–orbit coupling, which is left out, splits the 5f bands of uranium, and DFT can miss strong correlation in them, so the real states at the Fermi level may be quite different.", "In our first four compounds of uranium, SCAN in VASP lay unusually far from r²SCAN, by 0.6 to 0.9 eV per U and 3 to 5% in volume. We haven't checked whether that comes from the functional or from its PAW file, which was made for PBE."]}, "notes": ["Uranium has no stable isotope, so this crystal is radioactive."], "structure": {"cell": {"a": 3.032, "c": 4.018}, "sites": [["U", "1a", 0, 0, 0], ["B", "2d", "1/3", "2/3", 0.5]], "relaxed_in": "SCAN", "starting_structure": "a measured one from the Crystallography Open Database", "before_relaxation": {"space_group": "P6/mmm", "cell": {"a": 3.13, "c": 3.989}, "sites": [["U", "1a", 0, 0, 0], ["B", "2d", "1/3", "2/3", 0.5]]}}, "values": {"volume_Å3_per_atom": 10.66, "density_g_per_cm3": 13.48, "formation_energy_eV_per_atom": -0.508, "band_gap_eV": 0.0, "magnetic_order": "none"}, "measured": ["Measured at an unlisted temperature: a = 3.130 Å and c = 3.989 Å (Toth et al., Monatshefte für Chemie - Chemical Monthly, 1961; COD 1510847). The relaxed volume is 5.5% smaller."], "notes_on_the_results": {"notes": ["Relaxed UB₂: space group P6/mmm, 3 atoms in the primitive cell, 10.66 Å³ per atom, 13.48 g/cm³", "Neighbours: U has 12 B at 2.66 Å and 6 U at 3.03 Å. B has 3 B at 1.75 Å and 6 U at 2.66 Å.", "Formation energy: −0.508 eV per atom, from α-U (space group Cmcm) and α-rhombohedral B (space group R-3m).", "Magnetism: no moments. No lower state came from starting with parallel spins.", "Band gap (SCAN): none, so it is a metal. The density of states at the Fermi level, averaged over about 0.1 eV, is 0.73 per eV per atom. Spin–orbit coupling, which is left out, splits the 5f bands of uranium, and DFT can miss strong correlation in them, so the real states at the Fermi level may be quite different."]}, "run_times": {"this_calculation": ["VASP, SCAN single point, 3 runs (3 atoms, light settings): from 31 s (968 k-points) to 13 min (968 k-points, spin-polarised) on 4 vCPUs (Intel Xeon), summing to 20 min.", "The learned potential PET-OMat, finite-difference Hessian to precondition DFT's relaxation, 2 runs (3 atoms): 9 s each on 4 vCPUs (AMD EPYC).", "VASP, SCAN relaxation, 2 runs (3 atoms, 3 steps): 74 s (800 k-points) and 2.9 min (3,900 k-points) on 4 vCPUs (Intel Xeon).", "VASP, SCAN single point with band energies (3 atoms, 1,690 k-points, bands at 255 k-points): 75 s on 4 vCPUs (Intel Xeon).", "Together these used 1.7 vCPU-hours."]}}